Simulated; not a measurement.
{"step": "cyclo[C(CH3)CH2CH2CH2CH2]* → cyclo[C(CH3)CH2CH2CH2CH]* + H*", "face": "HfSi(210)", "about": "Part of a network of reactions for the thermal atomic layer deposition of HfSi on itself. The slab was cut from the crystal at rev-vdW-DF2's lattice (a = 6.878, b = 3.778, c = 5.234 Å), and is 6.0 Å thick, with its lowest 42% of atoms held and Si outermost. In rev-vdW-DF2 it had the lowest surface energy of 39 endings of 9 low-index faces that aren't polar, each in its smallest cell, at chemical potentials midway between those of the film's equilibria with its two neighbouring solids. In rev-vdW-DF2's tests of this slab with Cl, CO and an adatom, a finer k-mesh than the energies' moved an energy of adsorption by up to 0.004 eV (0.2%), a wider cell (where the site was the same) by 0.009 eV (0.5%), and more held layers by 0.07 eV (4.1%), where the percentages are of those energies' mean size.", "method": "Plane-wave PAW DFT in our DFT code. rev-vdW-DF2 made the structures and vibrations, from starts that learned potentials proposed, and r²SCAN+rVV10, optB88-vdW and RPBE are single points on those structures. optB88-vdW is close kin to rev-vdW-DF2, so their agreement shows little, and RPBE has no dispersion, so it binds large fragments too weakly. A star marks what is adsorbed. Each fragment is alone in its cell on a clean face, where a film that grows is crowded and rough. Energies are electronic, with no zero-point energy unless they say so. The slab is Hf24Si24, with its lowest 20 atoms held, in a cell of 1.07 nm² by 25 Å, with a dipole correction. Its k-mesh is 2×2 shifted for structures and 3×3 for energies, which are extrapolated from a Gaussian smearing of 0.2 eV. Each energy had a search for lower electronic states. rev-vdW-DF2's also tested for a magnet, and the other methods have spin only where it found one. Wavenumbers are with the slab held still, so by the reduced mass the stretch of a bond to one of its atoms is too low, by up to about half where that atom is much the lighter. Reactants and products are each at their lowest found, and apart, from runs that aren't among those timed here. Atoms count as bonded within 1.22 times the sum of their covalent radii plus 0.1 Å, and hollows of different stacking aren't told apart.", "search": "The learned potential PET-MAD began 18 scans and 40 guesses with the bonds half made, and refined the lowest, which it also tried at 24 other places. Another learned potential climbed from 32 copies of the lowest tops. DFT tried 3 of the lowest paths, and a lower one may exist. Moves between sites and conformers are taken to be faster than the step. One calculator jumped between all these structures, which is the likely cause of any warning on its trajectory's energy.", "known_errors": ["Against 15 barriers of small molecules on Ru, Rh, Ir and NiAl, derived from measurements (three are those of functionals that match molecular beams, one of them RPBE), the mean absolute error was 0.41 eV (46% of the mean size) in rev-vdW-DF2, 0.50 (55%) in r²SCAN+rVV10, 0.35 (39%) in optB88-vdW and 0.16 (18%) in RPBE. On average rev-vdW-DF2 put the 7 from the gas 0.56 eV (77%) too low, the 5 splittings on the surface 0.29 eV (31%) too low and the 3 recombinations 0.28 eV (22%) too high. In rev-vdW-DF2, 29 differences between them of over 0.2 eV (0.87 on average) were 58% off, and 86% had the right sign. So rev-vdW-DF2 missed our pass mark (0.2 eV and 25%, with differences under 50% off and 85% right in sign). RPBE met it. Trends between faces are barely tested. No measured case had a halogen, a precursor or a large ligand, or was on Mo or a silicide.", "A random 162 steps were searched again on PET-MAD alone, about three times as hard and from another seed. In rev-vdW-DF2 its top was over 0.1 eV lower (about 14% of a typical barrier) in 24, and that much higher in 11. Only 10 of the lower ones were converged saddles that lead to the products, and those were at most 0.5 eV lower.", "As a test of the program alone, VASP made r²SCAN+rVV10 single points on the same structures for 1099 steps of smaller fragments without spin. Its barriers differed from our DFT code's by a mean 0.004 eV (0.6% of their mean size), and by at most 0.03."], "outcome": "The top is a saddle that was converged on DFT's forces, with a negative curvature along its mode. DFT relaxations from its two sides gave the structures before and after it. Those could stop at 0.05 eV/Å, so either may be a shelf and no true minimum.", "top_above_the_reactants_eV": {"rev-vdW-DF2": 0.44, "r²SCAN+rVV10": 0.51, "optB88-vdW": 0.45, "RPBE": 0.48, "range": "0.07 eV, 15% of their mean size (0.07 eV without RPBE)"}, "reaction_energy_eV": {"rev-vdW-DF2": -0.01, "r²SCAN+rVV10": 0.01, "optB88-vdW": -0.03, "RPBE": -0.11, "range": "0.12 eV, of values near zero (0.04 eV without RPBE)", "signs": "too near zero to tell"}, "rates": {"about": "By transition-state theory, at kT/h over the highest in free energy of the top and the two sides, with no tunnelling, diffusion or count of equivalent paths. Where two fragments meet, a constant is per site, and is to be multiplied by both coverages. The adsorbate's atoms vibrate harmonically on a rigid slab, with imaginary modes and those under 50 cm⁻¹ raised to that, which understates the entropy of what is loosely bound.", "°C": [200, 300, 400], "forward": {"rev-vdW-DF2_zero_point_change_to_the_top_eV": -0.14, "rev-vdW-DF2_prefactor_over_the_top_at_300_°C_per_s": "1.6e+13", "log10_rate_constant_per_s": {"rev-vdW-DF2": [10.0, 10.6, 11.1], "r²SCAN+rVV10": [9.2, 10.0, 10.5], "optB88-vdW": [9.8, 10.5, 11.0], "RPBE": [9.6, 10.3, 10.8], "range": [0.8, 0.6, 0.6], "range_without_RPBE": [0.8, 0.6, 0.6]}}, "backward": {"rev-vdW-DF2_zero_point_change_to_the_top_eV": -0.02, "rev-vdW-DF2_prefactor_over_the_top_at_300_°C_per_s": "1.4e+12", "log10_rate_constant_per_s": {"rev-vdW-DF2": [7.6, 8.4, 9.0], "r²SCAN+rVV10": [7.0, 7.9, 8.6], "optB88-vdW": [7.2, 8.1, 8.7], "RPBE": [6.1, 7.2, 7.9], "range": [1.5, 1.2, 1.1], "range_without_RPBE": [0.6, 0.5, 0.4]}}}, "in_rev-vdW-DF2": {"apart": {"cyclo[C(CH3)CH2CH2CH2CH2]*": "C to 1 Hf; C to 1 Si", "cyclo[C(CH3)CH2CH2CH2CH]*": "C to 1 Hf", "H*": "H to 2 Hf"}, "along_the_path": {"before": {"eV_against_the_top_on_the_structures_mesh": -0.28, "parting_C15–H16_Å": 1.17, "bonded": "C to 1 Hf (×2); H to 1 Hf"}, "top": {"eV_against_the_top_on_the_structures_mesh": 0.0, "parting_C15–H16_Å": 1.57, "bonded": "C to 1 Hf (×2); H to 2 Hf"}, "after": {"eV_against_the_top_on_the_structures_mesh": -0.41, "parting_C15–H16_Å": 2.52, "bonded": "C to 1 Hf; H to 2 Hf"}}, "at_the_top": {"bonds_to_the_slab_Å": {"C5–Hf(s)": [2.55], "C15–Hf(s)": [2.67], "H16–Hf(s)": [1.97, 2.31]}, "own_bonds_Å": {"C1–C5": 1.51, "C5–C6": 1.53, "C6–C9": 1.53, "C9–C12": 1.54, "C5–C15": 1.43, "C12–C15": 1.52}, "bader_charge_e": -0.54, "bader_charges_e": {"C1": 0.02, "C5": -0.2, "C6": 0.04, "C9": 0.03, "C12": 0.04, "C15": -0.1}, "work_function_eV": {"clean": 4.4, "with_it": 3.87}, "d_band_centre_of_the_bonded_atoms_when_clean_eV": 1.42, "largest_move_of_a_slab_atom_Å": 0.25, "wavenumbers_cm-1": "819i 59 65 71 144 173 205 226 257 315 359 457 547 584 703 790 832 867 901 917 968 989 1010 1036 1084 1093 1128 1174 1199 1221 1251 1259 1285 1350 1373 1404 1412 1423 1427 1442 1474 2834 2861 2874 2911 2949 2954 2961 2997 3006 3026", "structure_Å": "C1 0.00 0.00 2.72; H2 -0.88 0.57 2.37; H3 0.02 0.07 3.82; H4 0.90 0.50 2.33; C5 -0.07 -1.46 2.33; C6 -1.19 -2.27 2.99; H7 -2.21 -2.03 2.62; H8 -1.17 -2.01 4.07; C9 -0.79 -3.73 2.80; H10 -1.21 -4.41 3.55; H11 -1.14 -4.09 1.81; C12 0.74 -3.68 2.80; H13 1.12 -3.72 3.84; H14 1.21 -4.51 2.25; C15 1.08 -2.30 2.25; H16 1.59 -2.65 0.82; H17 2.06 -1.87 2.46; Hf(s) 0.24 -1.66 -0.20; Hf(s) 3.17 -2.97 -0.85"}}, "run_times": ["a search for a fragment's poses with the learned potential PET-MAD (65 atoms): 454 s on 16 vCPUs (AMD EPYC).", "a search for a step's saddles with the learned potential PET-MAD (65 atoms): 374 s on 16 vCPUs (Intel Xeon).", "rev-vdW-DF2 search for a saddle and its ends in our DFT code, with the learned potential PET-MAD choosing the steps, 2 runs (65 atoms): 384 to 1,027 s each on 16 vCPUs (AMD EPYC, Intel Xeon).", "rev-vdW-DF2 relaxation of a slab in our DFT code (48 atoms): 69 s on 16 vCPUs (Intel Xeon).", "rev-vdW-DF2 single point on a slab in our DFT code, with a search for lower electronic states, 3 runs (48 to 65 atoms): 46 to 471 s each on 16 vCPUs (AMD EPYC, Intel Xeon).", "r²SCAN+rVV10 single point on a slab in our DFT code, with a search for lower electronic states, 2 runs (48 to 65 atoms): 94 to 371 s each on 16 vCPUs (AMD EPYC, Intel Xeon).", "optB88-vdW single point on a slab in our DFT code, with a search for lower electronic states, 2 runs (48 to 65 atoms): 55 to 152 s each on 16 vCPUs (Intel Xeon).", "RPBE single point on a slab in our DFT code, with a search for lower electronic states, 2 runs (48 to 65 atoms): 33 to 62 s each on 16 vCPUs (AMD EPYC, Intel Xeon).", "searches for saddles and their ends with a learned potential, and not DFT (65 atoms): 21 s on one shared H100.", "rev-vdW-DF2 force constants of an adsorbate by finite differences in our DFT code, 3 runs (65 atoms): 547 to 1,469 s each on 16 vCPUs (AMD EPYC, Intel Xeon)."]}